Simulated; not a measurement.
{"formula": "LaNi", "space_group": "Cmcm", "property": "a structure, formation energy and energy above competing phases from up to four learned potentials", "method": {"name": "a look by learned potentials, starting from the crystal as relaxed in r²SCAN", "program": "UPET 0.3.1; MACE 0.3.16; ASE 3.30", "run_in": "the learned potential PET-OMATPES", "as_run": ["Learned potentials relaxed the crystal again, with its symmetry kept, so the structure and all values here come from their relaxations and not from DFT's. They give no moments and no gap. This is PET-OMATPES's structure."], "in_general": "Up to four learned potentials, and not DFT, relax the crystal, its elements and its likeliest competing phases: PET-MAD 1.6 and PET-OMATPES, which learned r²SCAN, and PET-OMat and MACE-MPA-0, which learned PBE. The first that suits it gives the values. None has dispersion or tells magnetic orders apart. For nine in ten dense, nonmagnetic crystals, volume was within 1% of r²SCAN's, and energy above competing phases within 25 meV per atom. ASE relaxes each structure, and our own scripts compare their energies. A gas is taken as a solid, with a fixed correction to r²SCAN's gas in the potentials that learned that functional."}, "notes": ["potential | learned from | space group | volume (Å³ per atom) | formation energy (eV per atom) | height above the lowest mixture (meV per atom) | height above the formula's lowest other listed structure (meV per atom)", "Fixed settings of the potentials' relaxations of a crystal and its competing phases, unless a run says otherwise: BFGS moves the atoms and the cell together, in steps of up to 0.15 Å, until the forces are under 0.003 eV/Å or ten energies in a row lie within 0.04 meV per atom. It stops after 300 steps, or fewer in a cell of over 20 atoms, and has then settled only if its energy moved by under 2 meV per atom in the last fifth of those steps."], "values": {"volume_in_a_learned_potential_at_its_own_relaxed_structure_in_Å³_per_atom": 22.65, "formation_energy_in_a_learned_potential_at_its_own_relaxed_structures_in_eV_per_atom": -0.277, "energy_above_competing_phases_in_a_learned_potential_at_its_own_relaxed_structures_in_meV_per_atom": -17}, "structure": {"cell": {"a": 3.82, "b": 11.038, "c": 4.315}, "sites": [["La", "4c", 0, 0.1327, 0.25], ["Ni", "4c", 0, 0.4273, 0.25]], "relaxed_in": "r²SCAN", "starting_structure": "a calculated one from the Materials Project"}, "notes_on_the_results": {"notes": ["Learned potentials relaxed the crystal again, with its symmetry kept, so the structure and all values here come from their relaxations and not from DFT's. They give no moments and no gap. This is PET-OMATPES's structure.", "Relaxed LaNi: space group Cmcm, 4 atoms in the primitive cell, 22.65 Å³ per atom, 7.24 g/cm³", "{\"group\": \"Cmcm\", \"cell\": {\"a\": 3.819, \"b\": 10.756, \"c\": 4.411}, \"sites\": [[\"La\", \"4c\", 0, 0.1338, 0.25], [\"Ni\", \"4c\", 0, 0.4264, 0.25]]}", "Neighbours: La has 7 Ni (2 at 2.94, 4 at 2.99 and 1 at 3.15 Å) and 8 La (2 at 3.63, 2 at 3.82 and 4 at 3.84 Å). Ni has 2 Ni at 2.71 Å and 7 La (2 at 2.94, 4 at 2.99 and 1 at 3.15 Å).", "PET-OMATPES | r²SCAN | Cmcm | 22.65 | −0.277 | −17 | −3", "PET-OMat | PBE | Cmcm | 22.69 | −0.322 | −15 | −4", "MACE-MPA-0 | PBE | Cmcm | 23.12 | −0.339 | −15 | −4", "Each potential's energies are on its own scale. It relaxed the elements too, and the listed phases that were likeliest to compete: 13 compounds of other formulas and 2 other structures of this formula. In PET-OMATPES the energy above these competing phases is −17 meV per atom, which is the height above the mixture. The crystal lies within 5 meV per atom of the lowest other listed structure in that potential, which counts as a tie.", "PET-MAD is left out, since it learned from calculations without spin. Given the above, the following numbers count as no result, and can be far off. PET-MAD gave a volume of 22.25 Å³ per atom, a formation energy of −0.325 eV per atom, a height of −14 meV per atom above the lowest mixture and a height of −3 meV per atom above the formula's lowest other listed structure.", "In PET-OMATPES, PET-OMat and MACE-MPA-0, the lowest mixture is 69% La₅Ni₆ (from Alexandria, space group Cmmm) and 31% La₃Ni₂ (structure by analogy, space group C2/m), by atoms. In PET-MAD, it is 50% La₂Ni₃ (from the Materials Project, space group Cmce) and 50% La₃Ni₂ (structure by analogy, space group C2/m), by atoms. In each potential, the formula's lowest other listed structure is LaNi (structure by analogy, space group Pnma).", "Relaxing the crystal took 10 steps in PET-OMATPES (from PET-OMat's result), 23 steps in PET-OMat and 25 steps in MACE-MPA-0."]}, "run_times": {"this_calculation": ["The learned potentials MACE-MPA-0, PET-MAD, PET-OMat and PET-OMATPES, relaxation in each, 20 runs: from 25 s (6 atoms) to 60 s (24 atoms) on 4 vCPUs (AMD EPYC), summing to 13 min."]}}